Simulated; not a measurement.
{"formula": "CoMnB2O5", "space_group": "P-1", "property": "electric field gradients and quadrupole couplings", "method": {"name": "r²SCAN+U (U = 2.3 eV on Co and 1.7 eV on Mn)", "program": "dft", "known_error": "In our tests on 74 crystals, none a known magnet or with a U, 83 quadrupole couplings lay typically 10% from the measured ones, but small ones can be far off, and in four salts with nearly degenerate d orbitals Fe's Mössbauer splittings were mostly 1.6 to 3 times too large."}, "notes": ["The gradients are for atoms at rest. Vzz is the tensor's principal value of largest size. A coupling is the size of eQVzz/h, for the isotope's tabulated quadrupole moment Q (Stone, IAEA, INDC(NDS)-0833, 2021). A site's number counts its element's sites in the structure's order.", "The gradients are those of the magnetic state, whose order, uneven filling of the orbitals or slight distortion can give a site a gradient or an asymmetry that the structure's symmetry forbids. Where it makes a site's atoms differ, the largest is given. An NQR line leaves out the hyperfine field of that order, which would split it.", "The remaining notes are on the crystal's structure and ground state.", "In our tests on oxides, the gap in r²SCAN with a U missed measured ones by 0.5 eV on average, and was about as often too wide as too narrow.", "r²SCAN+U can choose the wrong magnetic order, or give one to a crystal that really has none."], "caution": "Some of these results are doubtful; see the notes after them.", "structure": {"cell": {"a": 3.225, "b": 6.204, "c": 9.374, "alpha": 104.28, "beta": 89.98, "gamma": 91.96}, "sites": [["Co", "2i", 0.2325, 0.3709, 0.0975], ["Mn", "2i", 0.2525, 0.782, 0.6371], ["B", "2i", 0.3192, 0.3195, 0.6534], ["B", "2i", 0.325, 0.8811, 0.1667], ["O", "2i", 0.2065, 0.0909, 0.1772], ["O", "2i", 0.2427, 0.2818, 0.5079], ["O", "2i", 0.2592, 0.6975, 0.0533], ["O", "2i", 0.2743, 0.5213, 0.7504], ["O", "2i", 0.4634, 0.1403, 0.7045]], "relaxed_in": "r²SCAN+U (U = 2.3 eV on Co and 1.7 eV on Mn)", "starting_structure": "a calculated one from the Alexandria database"}, "values": {"sites": {"Co": {"Vzz_1e21_V_per_m2": 8.86, "asymmetry": 0.78, "isotope": "59Co", "quadrupole_coupling_size_MHz": 90.0, "highest_NQR_line_MHz": 18.0}, "Mn": {"Vzz_1e21_V_per_m2": 2.35, "asymmetry": 0.29, "isotope": "55Mn", "quadrupole_coupling_size_MHz": 18.8, "highest_NQR_line_MHz": 5.55}, "B1": {"Vzz_1e21_V_per_m2": 2.7, "asymmetry": 0.41, "Vzz_axis": "at 89° to its shortest bond (to O)", "isotope": "11B", "quadrupole_coupling_size_MHz": 2.65, "highest_NQR_line_MHz": 1.36}, "B2": {"Vzz_1e21_V_per_m2": 2.62, "asymmetry": 0.51, "Vzz_axis": "at 89° to its shortest bond (to O)", "isotope": "11B", "quadrupole_coupling_size_MHz": 2.57, "highest_NQR_line_MHz": 1.34}, "O1": {"Vzz_1e21_V_per_m2": -6.31, "asymmetry": 0.85, "isotope": "17O", "quadrupole_coupling_size_MHz": 3.9, "highest_NQR_line_MHz": 1.06}, "O2": {"Vzz_1e21_V_per_m2": -8.35, "asymmetry": 0.43, "isotope": "17O", "quadrupole_coupling_size_MHz": 5.17, "highest_NQR_line_MHz": 1.5}, "O3": {"Vzz_1e21_V_per_m2": -5.3, "asymmetry": 0.81, "isotope": "17O", "quadrupole_coupling_size_MHz": 3.28, "highest_NQR_line_MHz": 0.895}, "O4": {"Vzz_1e21_V_per_m2": -5.35, "asymmetry": 0.68, "isotope": "17O", "quadrupole_coupling_size_MHz": 3.31, "highest_NQR_line_MHz": 0.924}, "O5": {"Vzz_1e21_V_per_m2": 8.52, "asymmetry": 0.63, "isotope": "17O", "quadrupole_coupling_size_MHz": 5.28, "highest_NQR_line_MHz": 1.48}}}, "ground_state": {"method": "r²SCAN+U", "program": "dft", "energy_above_hull_meV_per_atom": 15, "magnetic_order": "antiferromagnetic"}, "notes_on_the_results": {"notes": ["By Löwdin's projections, B1's p orbital along the axis of Vzz holds 0.53 electrons, and the two across it 0.64 each on average; B2's p orbital along the axis of Vzz holds 0.53 electrons, and the two across it 0.63 each on average. These counts move charge from anions to cations, so they compare only between sites with like neighbours, and to about 0.03 electron. In our tests an imbalance of under 0.2 electron followed the gradient poorly.", "Where the asymmetry is near 1, Vzz's sign and axis say little.", "The remaining notes are on the crystal's structure and ground state.", "The electrons with a U may settle in several states, and this is the lowest that a search found in this cell."]}, "run_times": {"this_property": ["r²SCAN+U single point with electric field gradients (36 atoms, 108 k-points, spin-polarised): 55 s on 16 vCPUs (AMD EPYC).", "r²SCAN+U single point (36 atoms, 108 k-points, spin-polarised): 77 s on 16 vCPUs (AMD EPYC).", "Together these used 35 vCPU-minutes."]}}